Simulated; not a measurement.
{"material": "amorphous Lu₂O₃ on InGaSb₂", "family": "amorphous insulators on silicon, germanium and other cubic channels", "design": {"channel": "InGaSb2", "host": "Lu", "guest": null, "share": 0.5, "nitrogen": 0}, "what": "one periodic stack of amorphous Lu₂O₃ and InGaSb₂(001), with two interfaces", "formula": "Ga24In24Lu64O108Sb40", "method": "A stack is periodic, with two abrupt interfaces on InGaSb₂(001), and has no native oxide, interlayer, hydrogen or fixed charge. Both of the channel's faces end in Ga and In. The insulator has just enough extra anions to take the electrons of the faces' cut bonds. The channel is an unstrained, ordered cell of eight atoms, and not a random alloy. The insulator was melted and quenched between the faces by the learned potential PET-MAD, with every mass set to 25 u, under restraints that keep the channel whole, its back bonds free of anions, the anions apart and the film unpolarised. Then r²SCAN relaxed it for up to about eight steps at one k-point, with the channel's inner planes held, and lined up the two sides by the potentials at their atoms. The insulator's edges are medians over 6 cells of the glass alone, which PET-MAD quenched and r²SCAN relaxed. They are from PBE0 with 1/ε∞ of exact exchange, in one snapshot of PET-MAD's zero-point and 300 K vibrations. The channel's edges are HSE06's at r²SCAN's lattice, with the valence edge raised as spin–orbit coupling raises r²SCAN's. The code is our DFT code, but for the channel's lattice and spin–orbit shift and the glass's ε∞, which are VASP's.", "check_against_measurements": {"summary": "This method failed its check, against internal photoemission from one group on 12 channels and photoemission from seven groups on silicon. Between channels, a change in the insulator's conduction edge over the channel's valence edge was 0.68 eV off (root mean square), where 0.5 was allowed and predicting no change gives 0.70. A change of insulator was 0.69 eV off for electrons, against 0.64, and 0.87 for holes, against 0.92. Without silica, both were about twice as far off as predicting no change. Against internal photoemission, the conduction edges of insulators other than silica lay 0.5 eV too low on silicon, on average, and 0.5 eV too high on germanium. Barriers for holes were 0.7 eV too high on average, and Al₂O₃'s and HfO₂'s on silicon 0.9 to 2.3 eV too high. Nine of the alloy channels weren't compared, SiGe among them. The channel's gap, which the barrier for electrons subtracts, is unchecked, as are the density, the permittivity and the bonds.", "properties": {}}, "caveats": ["The potential feels no long-range field, and it sets where the ions near the interface end up, and so the interface's dipole. Melting eight pairs again in r²SCAN moved their mean barriers by up to 0.7 eV, and the standard errors leave that out.", "A stack has a gap if r²SCAN gives it over 0.3 eV at its one k-point. The others are averaged in, and the mean is unsound if they are the majority.", "By our own rule, a cell is partly crystallised if its cations' strongest Bragg peak is over half a perfect crystal's. Glassy ones have 0.15 to 0.4 of it, and some lie between.", "The hybrid's gaps of these glasses can miss those of real films by about 2 eV either way. Silica's is 9.9 eV against a measured 8.9 (Afanas'ev and Stesmans, 2000)."], "caution": "Some of these results are doubtful; see the notes after them.", "this_stack": {"electron_barrier_ev": 2.414, "hole_barrier_ev": 2.96, "r2scan_gap_at_one_k_point_ev": 1.15}, "mean_of_all_stacks": {"electron_barrier_ev": 2.675, "hole_barrier_ev": 2.699, "percent_with_a_gap": 90.0}, "partly_crystallised": false, "strongest_bragg_peak_of_the_cations": 0.239, "mean_atom_of_the_channel_faces": {"bonds_to_insulator_anions": 2.062, "bonds_to_insulator_cations": 0.125, "bonds_along_the_face": 0.0, "share_with_under_four_bonds": 0.0}, "largest_force_left_ev_angstrom": 0.444, "quench_ps": 14.4, "structure_from_learned_potential": {"lattice_angstrom": [[12.697, 0.0, 0.0], [0.0, 12.697, 0.0], [0.0, 0.0, 33.14]], "sites_fractional": [["Ga", 0.002, 0.9973, 0.476], ["In", 0.2732, 0.2815, 0.468], ["Ga", 0.9879, 0.4735, 0.4729], ["In", 0.2704, 0.7907, 0.4854], ["Ga", 0.4854, 0.9851, 0.4771], ["In", 0.7746, 0.2652, 0.4808], ["Ga", 0.4753, 0.4806, 0.4793], ["In", 0.8021, 0.7977, 0.4682], ["Sb", 0.1179, 0.3783, 0.4234], ["Sb", 0.3872, 0.1239, 0.4298], ["Sb", 0.1221, 0.8749, 0.4292], ["Sb", 0.3795, 0.6334, 0.4359], ["Sb", 0.6188, 0.3737, 0.4345], ["Sb", 0.8883, 0.1282, 0.4315], ["Sb", 0.6216, 0.8823, 0.429], ["Sb", 0.8966, 0.6278, 0.4296], ["Ga", 0.9998, 0.2471, 0.381], ["In", 0.2511, 0.0024, 0.3821], ["Ga", 0.007, 0.7521, 0.3815], ["In", 0.2582, 0.5125, 0.3822], ["Ga", 0.5057, 0.2523, 0.3838], ["In", 0.7543, 0.0068, 0.3821], ["Ga", 0.5014, 0.7488, 0.3845], ["In", 0.7499, 0.5021, 0.3849], ["Sb", 0.1164, 0.125, 0.3353], ["Sb", 0.3836, 0.375, 0.3353], ["Sb", 0.1164, 0.625, 0.3353], ["Sb", 0.3836, 0.875, 0.3353], ["Sb", 0.6164, 0.125, 0.3353], ["Sb", 0.8836, 0.375, 0.3353], ["Sb", 0.6164, 0.625, 0.3353], ["Sb", 0.8836, 0.875, 0.3353], ["Ga", 0.0, 0.0, 0.2874], ["In", 0.25, 0.25, 0.2874], ["Ga", 0.0, 0.5, 0.2874], ["In", 0.25, 0.75, 0.2874], ["Ga", 0.5, 0.0, 0.2874], ["In", 0.75, 0.25, 0.2874], ["Ga", 0.5, 0.5, 0.2874], ["In", 0.75, 0.75, 0.2874], ["Sb", 0.1164, 0.375, 0.2395], ["Sb", 0.3836, 0.125, 0.2395], ["Sb", 0.1164, 0.875, 0.2395], ["Sb", 0.3836, 0.625, 0.2395], ["Sb", 0.6164, 0.375, 0.2395], ["Sb", 0.8836, 0.125, 0.2395], ["Sb", 0.6164, 0.875, 0.2395], ["Sb", 0.8836, 0.625, 0.2395], ["Ga", 0.0, 0.25, 0.1916], ["In", 0.25, 0.0, 0.1916], ["Ga", 0.0, 0.75, 0.1916], ["In", 0.25, 0.5, 0.1916], ["Ga", 0.5, 0.25, 0.1916], ["In", 0.75, 0.0, 0.1916], ["Ga", 0.5, 0.75, 0.1916], ["In", 0.75, 0.5, 0.1916], ["Sb", 0.1164, 0.125, 0.1437], ["Sb", 0.3836, 0.375, 0.1437], ["Sb", 0.1164, 0.625, 0.1437], ["Sb", 0.3836, 0.875, 0.1437], ["Sb", 0.6164, 0.125, 0.1437], ["Sb", 0.8836, 0.375, 0.1437], ["Sb", 0.6164, 0.625, 0.1437], ["Sb", 0.8836, 0.875, 0.1437], ["Ga", 0.0029, 0.9994, 0.0975], ["In", 0.2448, 0.2525, 0.0938], ["Ga", 0.9906, 0.5075, 0.0962], ["In", 0.2465, 0.7556, 0.0947], ["Ga", 0.5007, 0.9955, 0.0962], ["In", 0.7402, 0.2626, 0.0972], ["Ga", 0.4985, 0.5029, 0.0951], ["In", 0.7408, 0.7573, 0.0926], ["Sb", 0.0969, 0.3795, 0.0477], ["Sb", 0.3933, 0.1267, 0.0495], ["Sb", 0.132, 0.9002, 0.0493], ["Sb", 0.378, 0.625, 0.0449], ["Sb", 0.6316, 0.4047, 0.0463], ["Sb", 0.8739, 0.1267, 0.0557], ["Sb", 0.6004, 0.8749, 0.0404], ["Sb", 0.8786, 0.6331, 0.0433], ["Ga", 0.9421, 0.2781, 0.0073], ["In", 0.2982, 0.0046, 0.9886], ["Ga", 0.0163, 0.7611, 0.0081], ["In", 0.2055, 0.5322, 0.0035], ["Ga", 0.5436, 0.2423, 0.0124], ["In", 0.7309, 0.0293, 0.0043], ["Ga", 0.4574, 0.7626, 0.9906], ["In", 0.769, 0.5094, 0.9843], ["Lu", 0.7109, 0.0585, 0.7602], ["Lu", 0.6817, 0.9961, 0.6485], ["O", 0.7661, 0.5134, 0.5685], ["O", 0.7441, 0.9864, 0.5839], ["Lu", 0.0742, 0.7135, 0.6813], ["O", 0.6153, 0.9052, 0.896], ["Lu", 0.2425, 0.9563, 0.7138], ["O", 0.9757, 0.7739, 0.8192], ["O", 0.4694, 0.0139, 0.8431], ["O", 0.0224, 0.4551, 0.9138], ["O", 0.4344, 0.2423, 0.8842], ["Lu", 0.1387, 0.4855, 0.7258], ["Lu", 0.8005, 0.8399, 0.5635], ["Lu", 0.6324, 0.7188, 0.8951], ["O", 0.0703, 0.2772, 0.8684], ["O", 0.174, 0.9772, 0.9473], ["O", 0.5613, 0.2864, 0.5744], ["O", 0.1389, 0.3137, 0.6068], ["Lu", 0.4017, 0.561, 0.5783], ["O", 0.0919, 0.6536, 0.7431], ["O", 0.9761, 0.2136, 0.9573], ["O", 0.8233, 0.0411, 0.9513], ["O", 0.0754, 0.2197, 0.7828], ["O", 0.1752, 0.7178, 0.8211], ["Lu", 0.865, 0.6217, 0.6128], ["O", 0.5692, 0.5398, 0.6057], ["O", 0.7148, 0.7761, 0.8369], ["O", 0.1171, 0.7603, 0.6171], ["Lu", 0.8493, 0.8774, 0.8214], ["O", 0.8654, 0.1446, 0.7415], ["O", 0.2942, 0.5686, 0.7429], ["Lu", 0.1868, 0.339, 0.8238], ["O", 0.3103, 0.1762, 0.5954], ["Lu", 0.5178, 0.1558, 0.9282], ["O", 0.1569, 0.7786, 0.531], ["O", 0.9136, 0.8997, 0.5074], ["Lu", 0.1814, 0.8, 0.9517], ["O", 0.047, 0.4955, 0.5236], ["Lu", 0.0223, 0.0124, 0.6552], ["O", 0.5374, 0.7513, 0.5794], ["Lu", 0.3602, 0.0482, 0.6322], ["O", 0.3403, 0.4013, 0.5905], ["O", 0.509, 0.5554, 0.5248], ["Lu", 0.5984, 0.5792, 0.7236], ["Lu", 0.1258, 0.163, 0.5637], ["O", 0.6766, 0.2053, 0.7871], ["Lu", 0.0984, 0.8821, 0.8301], ["O", 0.602, 0.3618, 0.8377], ["O", 0.8737, 0.3483, 0.6956], ["Lu", 0.3295, 0.5946, 0.6793], ["O", 0.9578, 0.1777, 0.6458], ["Lu", 0.8101, 0.1852, 0.6804], ["O", 0.203, 0.9722, 0.6504], ["O", 0.9828, 0.9929, 0.8043], ["O", 0.5055, 0.5004, 0.7705], ["O", 0.0117, 0.0269, 0.5912], ["O", 0.1937, 0.8994, 0.7753], ["Lu", 0.9601, 0.0026, 0.7422], ["O", 0.3626, 0.3306, 0.809], ["O", 0.2192, 0.4455, 0.9503], ["Lu", 0.1609, 0.5274, 0.8941], ["Lu", 0.3036, 0.7264, 0.8593], ["O", 0.7192, 0.4849, 0.7558], ["Lu", 0.4481, 0.8916, 0.9069], ["O", 0.7604, 0.1988, 0.5373], ["O", 0.9815, 0.4688, 0.7511], ["O", 0.3997, 0.798, 0.7776], ["O", 0.7224, 0.1628, 0.6249], ["O", 0.8642, 0.1457, 0.8791], ["O", 0.2433, 0.7813, 0.6966], ["Lu", 0.3528, 0.3478, 0.9299], ["O", 0.091, 0.4863, 0.8329], ["O", 0.5143, 0.7516, 0.9401], ["O", 0.9413, 0.7455, 0.5728], ["O", 0.2794, 0.8963, 0.8661], ["Lu", 0.4261, 0.1845, 0.827], ["O", 0.1622, 0.5662, 0.6703], ["O", 0.6452, 0.1006, 0.701], ["Lu", 0.9356, 0.4168, 0.8607], ["Lu", 0.1771, 0.4149, 0.5582], ["Lu", 0.4673, 0.1161, 0.7202], ["O", 0.7073, 0.58, 0.9316], ["O", 0.872, 0.5524, 0.8321], ["O", 0.5378, 0.0394, 0.5248], ["Lu", 0.9835, 0.9813, 0.9294], ["Lu", 0.6293, 0.1257, 0.5693], ["O", 0.2352, 0.2186, 0.9298], ["O", 0.4127, 0.9555, 0.6911], ["Lu", 0.9397, 0.3004, 0.7577], ["O", 0.3261, 0.0777, 0.7557], ["O", 0.8828, 0.2939, 0.8169], ["Lu", 0.7493, 0.0089, 0.8928], ["O", 0.7847, 0.3555, 0.8925], ["O", 0.4877, 0.4483, 0.9085], ["O", 0.6115, 0.7086, 0.7622], ["O", 0.1021, 0.0658, 0.713], ["Lu", 0.7385, 0.236, 0.8457], ["O", 0.7241, 0.0068, 0.8265], ["O", 0.4615, 0.2718, 0.9683], ["O", 0.8354, 0.3373, 0.6078], ["O", 0.4834, 0.7758, 0.8564], ["Lu", 0.8271, 0.799, 0.7079], ["O", 0.6396, 0.1585, 0.9817], ["Lu", 0.8686, 0.1569, 0.5867], ["Lu", 0.9987, 0.3407, 0.6444], ["Lu", 0.8481, 0.5276, 0.7147], ["O", 0.7209, 0.7551, 0.5192], ["O", 0.3323, 0.1754, 0.682], ["Lu", 0.5148, 0.837, 0.7238], ["O", 0.2402, 0.5688, 0.5578], ["O", 0.3588, 0.6707, 0.623], ["O", 0.8432, 0.6727, 0.7523], ["O", 0.9136, 0.6566, 0.6727], ["O", 0.4877, 0.2715, 0.7459], ["O", 0.1278, 0.3198, 0.689], ["Lu", 0.5946, 0.695, 0.6391], ["Lu", 0.2399, 0.0746, 0.8974], ["O", 0.0112, 0.8321, 0.9579], ["O", 0.3975, 0.0372, 0.9326], ["O", 0.8153, 0.9138, 0.7553], ["O", 0.2142, 0.6844, 0.9083], ["Lu", 0.6413, 0.6338, 0.5518], ["O", 0.9875, 0.2524, 0.5563], ["Lu", 0.6707, 0.3984, 0.601], ["O", 0.3401, 0.9185, 0.591], ["O", 0.5597, 0.9696, 0.7633], ["Lu", 0.6469, 0.4608, 0.891], ["O", 0.1311, 0.6749, 0.9907], ["O", 0.0938, 0.0327, 0.5173], ["O", 0.8464, 0.0083, 0.6723], ["O", 0.9935, 0.5087, 0.6002], ["Lu", 0.4814, 0.9022, 0.5628], ["Lu", 0.1903, 0.2027, 0.7339], ["O", 0.736, 0.7243, 0.6028], ["Lu", 0.9078, 0.4095, 0.5554], ["Lu", 0.0483, 0.8922, 0.553], ["Lu", 0.8067, 0.2228, 0.9364], ["O", 0.3447, 0.8453, 0.9694], ["O", 0.9906, 0.8663, 0.6982], ["Lu", 0.2762, 0.3109, 0.6465], ["O", 0.402, 0.8816, 0.5024], ["O", 0.3926, 0.3701, 0.4984], ["O", 0.6651, 0.1609, 0.8982], ["O", 0.8721, 0.3965, 0.491], ["O", 0.2162, 0.3614, 0.7589], ["O", 0.3593, 0.4293, 0.6825], ["Lu", 0.5887, 0.9057, 0.8255], ["O", 0.3656, 0.5881, 0.8342], ["O", 0.2718, 0.4114, 0.8746], ["Lu", 0.0109, 0.6191, 0.7993], ["O", 0.8308, 0.3522, 0.9819], ["O", 0.7073, 0.5812, 0.6745], ["O", 0.6125, 0.5896, 0.849], ["Lu", 0.0965, 0.6484, 0.5674], ["O", 0.4879, 0.6776, 0.6923], ["Lu", 0.4298, 0.4405, 0.8492], ["Lu", 0.9973, 0.1442, 0.8391], ["Lu", 0.3753, 0.4063, 0.748], ["Lu", 0.268, 0.8121, 0.6303], ["Lu", 0.3995, 0.279, 0.5563], ["Lu", 0.7467, 0.628, 0.8036], ["Lu", 0.6149, 0.3557, 0.775], ["Lu", 0.3323, 0.9675, 0.8072], ["O", 0.5291, 0.0233, 0.6114], ["Lu", 0.0963, 0.308, 0.931], ["O", 0.2768, 0.1183, 0.8353], ["O", 0.082, 0.0264, 0.8764], ["O", 0.2227, 0.2704, 0.528], ["O", 0.657, 0.8366, 0.6796], ["Lu", 0.2406, 0.7237, 0.7616], ["O", 0.886, 0.9167, 0.8834], ["Lu", 0.4929, 0.6618, 0.8061]]}, "structure_after_r2scan": {"lattice_angstrom": [[12.697, 0.0, 0.0], [0.0, 12.697, 0.0], [0.0, 0.0, 33.14]], "sites_fractional": [["Ga", 0.9992, 0.0071, 0.4693], ["In", 0.265, 0.2766, 0.4695], ["Ga", 0.9793, 0.4654, 0.4742], ["In", 0.266, 0.7884, 0.4872], ["Ga", 0.4827, 0.9853, 0.4776], ["In", 0.7677, 0.257, 0.4841], ["Ga", 0.4668, 0.4751, 0.479], ["In", 0.8027, 0.7971, 0.4711], ["Sb", 0.113, 0.375, 0.4242], ["Sb", 0.3854, 0.1246, 0.4304], ["Sb", 0.1227, 0.8742, 0.4288], ["Sb", 0.3749, 0.632, 0.4367], ["Sb", 0.6157, 0.3703, 0.4364], ["Sb", 0.8795, 0.1337, 0.4284], ["Sb", 0.6199, 0.8761, 0.4316], ["Sb", 0.8949, 0.6267, 0.4313], ["Ga", 0.9984, 0.2473, 0.3798], ["In", 0.2512, 0.0017, 0.3821], ["Ga", 0.0057, 0.7501, 0.3819], ["In", 0.2544, 0.5096, 0.3829], ["Ga", 0.5048, 0.2518, 0.3838], ["In", 0.748, 0.0008, 0.3824], ["Ga", 0.4996, 0.7468, 0.385], ["In", 0.7481, 0.5004, 0.3864], ["Sb", 0.1164, 0.125, 0.3353], ["Sb", 0.3836, 0.375, 0.3353], ["Sb", 0.1164, 0.625, 0.3353], ["Sb", 0.3836, 0.875, 0.3353], ["Sb", 0.6164, 0.125, 0.3353], ["Sb", 0.8836, 0.375, 0.3353], ["Sb", 0.6164, 0.625, 0.3353], ["Sb", 0.8836, 0.875, 0.3353], ["Ga", 0.0, 0.0, 0.2874], ["In", 0.25, 0.25, 0.2874], ["Ga", 0.0, 0.5, 0.2874], ["In", 0.25, 0.75, 0.2874], ["Ga", 0.5, 0.0, 0.2874], ["In", 0.75, 0.25, 0.2874], ["Ga", 0.5, 0.5, 0.2874], ["In", 0.75, 0.75, 0.2874], ["Sb", 0.1164, 0.375, 0.2395], ["Sb", 0.3836, 0.125, 0.2395], ["Sb", 0.1164, 0.875, 0.2395], ["Sb", 0.3836, 0.625, 0.2395], ["Sb", 0.6164, 0.375, 0.2395], ["Sb", 0.8836, 0.125, 0.2395], ["Sb", 0.6164, 0.875, 0.2395], ["Sb", 0.8836, 0.625, 0.2395], ["Ga", 0.0, 0.25, 0.1916], ["In", 0.25, 0.0, 0.1916], ["Ga", 0.0, 0.75, 0.1916], ["In", 0.25, 0.5, 0.1916], ["Ga", 0.5, 0.25, 0.1916], ["In", 0.75, 0.0, 0.1916], ["Ga", 0.5, 0.75, 0.1916], ["In", 0.75, 0.5, 0.1916], ["Sb", 0.1164, 0.125, 0.1437], ["Sb", 0.3836, 0.375, 0.1437], ["Sb", 0.1164, 0.625, 0.1437], ["Sb", 0.3836, 0.875, 0.1437], ["Sb", 0.6164, 0.125, 0.1437], ["Sb", 0.8836, 0.375, 0.1437], ["Sb", 0.6164, 0.625, 0.1437], ["Sb", 0.8836, 0.875, 0.1437], ["Ga", 0.0066, 0.9961, 0.0987], ["In", 0.2486, 0.2486, 0.0939], ["Ga", 0.9945, 0.5037, 0.0957], ["In", 0.2515, 0.749, 0.0941], ["Ga", 0.503, 0.9919, 0.0962], ["In", 0.7458, 0.2572, 0.0978], ["Ga", 0.5007, 0.5004, 0.0953], ["In", 0.7449, 0.7517, 0.0923], ["Sb", 0.1026, 0.3744, 0.0476], ["Sb", 0.3935, 0.1196, 0.0499], ["Sb", 0.133, 0.8949, 0.0501], ["Sb", 0.3785, 0.613, 0.0446], ["Sb", 0.6359, 0.3996, 0.0482], ["Sb", 0.8815, 0.1224, 0.0569], ["Sb", 0.602, 0.8673, 0.0411], ["Sb", 0.8814, 0.625, 0.0432], ["Ga", 0.9509, 0.2711, 0.0077], ["In", 0.2986, 0.9892, 0.9903], ["Ga", 0.0231, 0.7494, 0.0092], ["In", 0.2122, 0.5179, 0.9993], ["Ga", 0.5493, 0.2349, 0.0162], ["In", 0.7386, 0.0193, 0.0079], ["Ga", 0.4592, 0.7498, 0.9917], ["In", 0.7726, 0.4958, 0.9856], ["Lu", 0.7073, 0.0346, 0.7637], ["Lu", 0.6778, 0.9763, 0.6505], ["O", 0.7444, 0.4869, 0.5668], ["O", 0.7482, 0.9731, 0.5863], ["Lu", 0.0682, 0.6838, 0.6838], ["O", 0.6234, 0.8808, 0.8986], ["Lu", 0.2461, 0.9311, 0.7139], ["O", 0.9836, 0.7534, 0.8236], ["O", 0.4769, 0.9857, 0.8469], ["O", 0.0359, 0.4316, 0.9121], ["O", 0.4504, 0.2154, 0.8896], ["Lu", 0.1441, 0.4587, 0.731], ["Lu", 0.791, 0.8152, 0.5716], ["Lu", 0.6314, 0.6966, 0.8962], ["O", 0.0873, 0.2483, 0.867], ["O", 0.1784, 0.9609, 0.9478], ["O", 0.5505, 0.2753, 0.5792], ["O", 0.1313, 0.3105, 0.6086], ["Lu", 0.3916, 0.5503, 0.5777], ["O", 0.095, 0.6288, 0.7462], ["O", 0.9843, 0.2015, 0.959], ["O", 0.8293, 0.0232, 0.9548], ["O", 0.0834, 0.1847, 0.7833], ["O", 0.1847, 0.7045, 0.8233], ["Lu", 0.8307, 0.5675, 0.626], ["O", 0.558, 0.5336, 0.606], ["O", 0.7196, 0.7513, 0.839], ["O", 0.1117, 0.7286, 0.6228], ["Lu", 0.8552, 0.8532, 0.8245], ["O", 0.8584, 0.1204, 0.7455], ["O", 0.3, 0.5464, 0.7443], ["Lu", 0.2239, 0.2682, 0.825], ["O", 0.3012, 0.1645, 0.5958], ["Lu", 0.5277, 0.1345, 0.9355], ["O", 0.1573, 0.7806, 0.5339], ["O", 0.912, 0.9067, 0.4979], ["Lu", 0.1873, 0.7808, 0.9506], ["O", 0.0407, 0.4819, 0.5242], ["Lu", 0.0204, 0.9862, 0.6552], ["O", 0.5461, 0.7511, 0.5769], ["Lu", 0.3546, 0.0324, 0.6317], ["O", 0.3342, 0.3928, 0.591], ["O", 0.4981, 0.5498, 0.5249], ["Lu", 0.5999, 0.5505, 0.7223], ["Lu", 0.1171, 0.1576, 0.5637], ["O", 0.634, 0.1668, 0.7965], ["Lu", 0.1067, 0.8625, 0.8313], ["O", 0.6148, 0.3405, 0.8403], ["O", 0.877, 0.3188, 0.7012], ["Lu", 0.3251, 0.5783, 0.6804], ["O", 0.9526, 0.1546, 0.6471], ["Lu", 0.8066, 0.1632, 0.6833], ["O", 0.2031, 0.9495, 0.6509], ["O", 0.9856, 0.9687, 0.8057], ["O", 0.5087, 0.4785, 0.7723], ["O", 0.016, 0.0146, 0.5906], ["O", 0.2023, 0.8823, 0.7766], ["Lu", 0.959, 0.98, 0.744], ["O", 0.4088, 0.2949, 0.8056], ["O", 0.23, 0.4257, 0.948], ["Lu", 0.1742, 0.502, 0.8874], ["Lu", 0.3112, 0.7095, 0.8614], ["O", 0.7189, 0.4589, 0.7588], ["Lu", 0.4549, 0.8767, 0.9064], ["O", 0.7577, 0.1884, 0.5405], ["O", 0.9854, 0.4403, 0.7548], ["O", 0.4039, 0.7753, 0.7768], ["O", 0.7226, 0.1504, 0.6267], ["O", 0.8715, 0.1254, 0.8827], ["O", 0.243, 0.7574, 0.697], ["Lu", 0.3644, 0.3272, 0.9293], ["O", 0.0852, 0.4783, 0.8336], ["O", 0.5108, 0.7346, 0.9408], ["O", 0.9469, 0.7696, 0.5675], ["O", 0.289, 0.8812, 0.868], ["Lu", 0.474, 0.1583, 0.8337], ["O", 0.1593, 0.538, 0.6747], ["O", 0.6451, 0.0778, 0.7034], ["Lu", 0.9464, 0.3963, 0.8595], ["Lu", 0.169, 0.4132, 0.5603], ["Lu", 0.4672, 0.1068, 0.7179], ["O", 0.7079, 0.5637, 0.9334], ["O", 0.8674, 0.5276, 0.8345], ["O", 0.5328, 0.0392, 0.5258], ["Lu", 0.9911, 0.9657, 0.9304], ["Lu", 0.6226, 0.1214, 0.5725], ["O", 0.2466, 0.1962, 0.9314], ["O", 0.4147, 0.939, 0.6914], ["Lu", 0.9502, 0.2708, 0.7598], ["O", 0.3297, 0.0603, 0.7541], ["O", 0.8852, 0.2659, 0.8177], ["Lu", 0.7547, 0.9868, 0.896], ["O", 0.7912, 0.3327, 0.8946], ["O", 0.494, 0.4283, 0.9073], ["O", 0.6174, 0.6816, 0.7611], ["O", 0.0994, 0.0399, 0.7122], ["Lu", 0.7421, 0.2144, 0.8484], ["O", 0.7307, 0.9851, 0.8295], ["O", 0.4696, 0.2599, 0.9714], ["O", 0.8307, 0.3564, 0.6181], ["O", 0.4898, 0.7543, 0.8566], ["Lu", 0.8257, 0.7726, 0.7121], ["O", 0.6494, 0.151, 0.9866], ["Lu", 0.8644, 0.1214, 0.5881], ["Lu", 0.9915, 0.3145, 0.647], ["Lu", 0.8509, 0.4933, 0.7205], ["O", 0.7303, 0.7364, 0.5216], ["O", 0.3299, 0.1603, 0.6813], ["Lu", 0.5159, 0.8161, 0.7246], ["O", 0.2276, 0.5685, 0.5631], ["O", 0.3749, 0.6635, 0.6253], ["O", 0.849, 0.6455, 0.757], ["O", 0.9052, 0.6277, 0.6787], ["O", 0.5068, 0.2693, 0.7307], ["O", 0.1259, 0.2982, 0.692], ["Lu", 0.5676, 0.6861, 0.6361], ["Lu", 0.2505, 0.0536, 0.898], ["O", 0.0179, 0.817, 0.9591], ["O", 0.4048, 0.017, 0.9363], ["O", 0.8142, 0.8903, 0.7581], ["O", 0.2223, 0.659, 0.9097], ["Lu", 0.6387, 0.6158, 0.5507], ["O", 0.9731, 0.2414, 0.5645], ["Lu", 0.659, 0.3894, 0.608], ["O", 0.3397, 0.9018, 0.5912], ["O", 0.564, 0.9384, 0.7665], ["Lu", 0.6547, 0.4402, 0.8921], ["O", 0.1392, 0.6646, 0.9934], ["O", 0.0814, 0.0488, 0.5129], ["O", 0.8445, 0.9885, 0.6721], ["O", 0.9759, 0.5184, 0.5972], ["Lu", 0.4797, 0.8971, 0.5616], ["Lu", 0.1926, 0.176, 0.7314], ["O", 0.7323, 0.692, 0.6076], ["Lu", 0.8977, 0.3989, 0.5582], ["Lu", 0.0386, 0.8959, 0.544], ["Lu", 0.8142, 0.2061, 0.9389], ["O", 0.3435, 0.8293, 0.9735], ["O", 0.9842, 0.8405, 0.7002], ["Lu", 0.2707, 0.2985, 0.6465], ["O", 0.3982, 0.8815, 0.5019], ["O", 0.3849, 0.3657, 0.4995], ["O", 0.6697, 0.1383, 0.9012], ["O", 0.8661, 0.387, 0.4933], ["O", 0.2311, 0.3275, 0.7625], ["O", 0.3562, 0.413, 0.6817], ["Lu", 0.5971, 0.8787, 0.8272], ["O", 0.3672, 0.5689, 0.8354], ["O", 0.2854, 0.3777, 0.8699], ["Lu", 0.0043, 0.5995, 0.8005], ["O", 0.8364, 0.3406, 0.9837], ["O", 0.7111, 0.5194, 0.6724], ["O", 0.6094, 0.5664, 0.8499], ["Lu", 0.0737, 0.6472, 0.5691], ["O", 0.4884, 0.6535, 0.6943], ["Lu", 0.442, 0.4228, 0.847], ["Lu", 0.0001, 0.1192, 0.8406], ["Lu", 0.3828, 0.3836, 0.7456], ["Lu", 0.2601, 0.793, 0.6287], ["Lu", 0.3909, 0.2694, 0.5567], ["Lu", 0.743, 0.6007, 0.8055], ["Lu", 0.6103, 0.3314, 0.7761], ["Lu", 0.3409, 0.9556, 0.8066], ["O", 0.527, 0.0121, 0.6125], ["Lu", 0.1074, 0.2866, 0.9298], ["O", 0.2961, 0.1102, 0.8361], ["O", 0.0922, 0.0061, 0.8764], ["O", 0.2143, 0.2672, 0.5292], ["O", 0.6532, 0.8161, 0.6796], ["Lu", 0.2427, 0.7017, 0.7633], ["O", 0.8931, 0.8981, 0.8859], ["Lu", 0.4922, 0.6415, 0.8045]]}, "definitions": "The barrier for holes is the channel's valence edge less the insulator's, and that for electrons is the insulator's conduction edge less the channel's. By our own rule, the glass's valence edge passes over one filled level for every 20 anions, which in oxides usually puts it 0.2 to 0.7 eV under the highest, and with nitrogen can put it further. Its conduction edge passes over up to as many empty levels that are spread over fewer than ten atoms.", "notes_on_the_results": {"caveats": ["The channel has next to no gap in this calculation, and any that the real one has would lower the barrier for electrons."]}, "run_times": ["r²SCAN and HSE06 on the channel's crystal in our DFT code (8 atoms): 296 s on 16 vCPUs (Intel Xeon).", "melt, quench and vibrations of the glass with PET-MAD, 6 runs (100 atoms): 776 to 1,995 s each on 4 vCPUs (AMD EPYC, Intel Xeon).", "r²SCAN relaxation of the glass in our DFT code, 6 runs (100 atoms): 135 to 831 s each on 16 vCPUs (AMD EPYC).", "levels of the glass in our DFT code, once with HSE06 and twice with dielectric-dependent PBE0, 6 runs (100 atoms): 531 to 915 s each on 16 vCPUs (AMD EPYC, Intel Xeon).", "melt and quench of the insulator on the channel with PET-MAD, 10 runs (260 atoms): 646 to 1,400 s each on 16 vCPUs (AMD EPYC, Intel Xeon).", "r²SCAN relaxation of the stack in our DFT code, 10 runs (260 atoms): 502 to 1,540 s each on 16 vCPUs (AMD EPYC, Intel Xeon)."]}